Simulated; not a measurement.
{"material": "amorphous Si₆₅Al₂₅B₁₀ oxynitride with 50% N", "family": "silicate glasses and oxynitrides", "design": {"base": "Si", "second": "B", "second_percent": 10, "third": "Al", "third_percent": 25, "fourth": null, "fourth_percent": 0, "nitrogen": 50}, "nominal_atomic_percent": {"Al": 10.16, "B": 4.07, "N": 29.67, "O": 29.67, "Si": 26.42}, "method": "One cell of this glass, which learned potentials quenched from the melt and DFT then relaxed. One cell's values scatter about the glass's. Springs kept the hot anions from pairing. So fast a quench leaves more disorder than a real glass has, and the composition may really crystallise or unmix. VASP then calculated the cells in r²SCAN+rVV10 at one k-point, without spin. A cell counts as relaxed if no force is over 0.15 eV/Å. A learned potential proposes how the ions follow a strain or a field, and directions in which it slides are pinned. That can leave one cell's modulus a fifth too high. The moduli are Voigt's averages, an upper bound. Neighbours are counted within 1.32 times the cation's usual distance to its three nearest anions, and their means are over the cations. The mean bond length averages each kind of bond's median. The formation energy is from the elements' crystals and molecules, whose runs had their own cutoff and k-meshes, with no correction. The electrons' responses are plain r²SCAN's. The spectrum is of independent electrons on a finer mesh, with the empty bands raised by HSE06's shift. Tauc's line is fitted where α is 30,000 to 200,000 per cm, and no gap is given where it ends well below the cells' lowest transitions. The index is at 633 nm, from ε∞ in a finite field, with that spectrum's dispersion.", "check_against_measurements": {"summary": "Against measurements on dense films and bulk glasses of oxides and oxynitrides, this method's mean error, and its root-mean-square error in a change, were: density 1% low and 5% (45 cases); Young's modulus 18% low and 21% (29 cases); index 1% high and 3% (34 cases); dielectric constant κ 3% low and 37% (76 cases); Tauc gap 13% low and 23% (31 cases, and 1 with no value). Over amorphous materials of all sorts, they were 1% high and 2% for 50 bond lengths, and 1% high and 13% for 53 coordination numbers. No formation energy or thermal conductivity was compared.", "properties": {"density": {"bar": "met", "least_change_taken_as_resolved": "12%"}, "Young's modulus": {"bar": "missed, with an error in a change of 21% (23% among films), against a bar of 11% and 64% for predicting no change", "least_change_taken_as_resolved": "26%"}, "refractive index": {"bar": "missed, with an error in a change of 4.1% among films, against a bar of 3.5% and 19% for predicting no change", "least_change_taken_as_resolved": "7%"}, "dielectric constant κ": {"bar": "missed, with an error in a change of 37% (45% among films), against a bar of 15% and 90% for predicting no change", "least_change_taken_as_resolved": "57%"}, "Tauc gap": {"bar": "missed, with an error in a change of 23%, against a bar of 9% and 39% for predicting no change", "least_change_taken_as_resolved": "26%"}, "mean bond length": {"bar": "missed, with an error in a change of 2.7% among films, against a bar of 2% and 22% for predicting no change", "least_change_taken_as_resolved": "4%"}, "mean coordination number": {"bar": "missed, with an error in a change of 13% (15% among films), against a bar of 10% and 69% for predicting no change", "least_change_taken_as_resolved": "17%"}}}, "caution": "Some of these results are doubtful; see the notes after them.", "atoms_in_the_cell": {"Al": 10, "B": 4, "N": 30, "O": 30, "Si": 27}, "density_g_per_cm3": 2.874, "youngs_modulus_gpa": 179.445, "mean_coordination": 4.0, "mean_bond_length_angstrom": 1.714, "formation_energy_ev_per_atom": -1.977, "static_dielectric_constant": 7.831, "refractive_index": 1.811, "tauc_gap_ev": 5.251, "bulk_modulus_gpa": 126.597, "shear_modulus_gpa": 70.997, "electronic_dielectric_constant": 3.212, "hse06_gap_between_levels_at_gamma_ev": 4.873, "failures": [], "structure_from_the_learned_potential": {"cubic_cell_side_angstrom": 10.447, "positions_angstrom": {"Al": [[8.391, 8.389, 7.925], [4.94, 3.989, 7.122], [4.805, 9.058, 5.341], [0.506, 7.194, 2.425], [3.099, 6.38, 8.317], [8.42, 5.588, 3.785], [5.167, 6.015, 4.146], [10.32, 2.629, 8.228], [1.837, 0.468, 9.036], [3.994, 9.625, 8.121]], "B": [[4.108, 8.104, 1.147], [3.608, 3.964, 10.13], [9.283, 4.74, 8.64], [8.307, 3.042, 10.182]], "N": [[1.557, 2.06, 8.251], [2.504, 3.071, 3.195], [3.027, 5.152, 9.689], [8.825, 4.878, 2.171], [0.157, 4.481, 8.244], [6.445, 9.297, 4.515], [0.852, 5.781, 1.254], [3.28, 3.448, 0.997], [6.939, 6.489, 4.173], [8.652, 0.44, 4.722], [3.626, 0.265, 9.634], [3.024, 9.541, 4.819], [8.844, 2.098, 9.331], [6.897, 7.688, 8.856], [4.09, 7.877, 8.238], [2.443, 10.28, 7.32], [7.187, 3.123, 0.679], [9.221, 2.341, 6.692], [6.129, 1.19, 8.513], [1.92, 0.867, 1.241], [7.119, 0.696, 2.459], [4.15, 2.295, 7.021], [5.577, 3.084, 2.939], [0.456, 8.508, 1.144], [6.199, 1.571, 5.144], [8.448, 10.277, 7.683], [4.99, 1.294, 0.875], [3.627, 9.232, 1.959], [8.551, 7.977, 6.073], [8.95, 4.49, 10.134]], "O": [[7.777, 8.497, 1.187], [8.255, 4.775, 7.699], [1.873, 7.481, 3.396], [2.21, 1.699, 5.433], [4.519, 3.217, 9.374], [0.58, 10.038, 3.275], [0.613, 9.849, 9.482], [5.052, 5.6, 7.782], [0.859, 8.23, 5.933], [2.279, 5.754, 6.953], [6.762, 6.082, 0.659], [6.524, 3.165, 7.043], [3.318, 7.017, 1.089], [5.874, 7.648, 6.308], [7.74, 3.927, 4.923], [9.506, 0.301, 1.43], [4.362, 7.604, 4.167], [5.29, 8.22, 0.513], [9.603, 7.769, 9.037], [1.661, 7.245, 9.522], [0.299, 0.199, 5.775], [0.186, 2.15, 3.872], [7.458, 0.036, 10.286], [5.143, 4.383, 5.249], [10.162, 5.901, 6.079], [0.446, 3.123, 1.144], [1.149, 3.982, 5.543], [4.215, 5.312, 2.896], [9.771, 6.927, 3.844], [5.068, 10.183, 6.764]], "Si": [[6.262, 2.026, 1.75], [1.923, 2.596, 1.613], [5.574, 1.368, 6.819], [2.604, 1.625, 6.994], [10.004, 7.379, 5.479], [6.764, 7.66, 0.141], [0.572, 10.137, 1.608], [5.573, 7.178, 7.885], [8.046, 3.551, 6.594], [7.762, 0.814, 8.912], [7.665, 4.794, 0.919], [0.403, 8.305, 9.884], [9.102, 0.666, 6.379], [1.538, 2.823, 4.53], [0.881, 5.015, 6.776], [3.089, 8.477, 3.499], [7.043, 0.357, 4.173], [3.956, 3.789, 2.556], [10.224, 0.629, 4.193], [3.598, 0.224, 0.996], [7.991, 10.142, 1.306], [1.75, 9.604, 5.918], [10.158, 4.577, 1.107], [4.877, 1.59, 9.619], [2.189, 6.174, 0.287], [6.139, 3.211, 4.568], [7.124, 7.869, 5.15]]}}, "structure_relaxed_by_dft": {"cubic_cell_side_angstrom": 10.444, "positions_angstrom": {"Al": [[8.39, 8.386, 7.924], [4.934, 3.985, 7.153], [4.798, 9.029, 5.357], [0.497, 7.196, 2.431], [3.081, 6.386, 8.319], [8.413, 5.571, 3.809], [5.16, 6.006, 4.138], [10.306, 2.641, 8.222], [1.831, 0.491, 9.039], [3.965, 9.621, 8.119]], "B": [[4.114, 8.114, 1.155], [3.61, 3.96, 10.114], [9.281, 4.778, 8.637], [8.312, 3.041, 10.185]], "N": [[1.548, 2.075, 8.233], [2.503, 3.078, 3.188], [3.022, 5.148, 9.686], [8.822, 4.871, 2.189], [0.152, 4.498, 8.234], [6.436, 9.288, 4.532], [0.862, 5.777, 1.273], [3.285, 3.44, 0.985], [6.93, 6.481, 4.168], [8.649, 0.424, 4.714], [3.626, 0.267, 9.63], [3.023, 9.51, 4.836], [8.856, 2.106, 9.332], [6.897, 7.687, 8.859], [4.086, 7.877, 8.242], [2.424, 10.282, 7.322], [7.188, 3.124, 0.682], [9.208, 2.35, 6.686], [6.144, 1.205, 8.492], [1.921, 0.868, 1.238], [7.11, 0.688, 2.461], [4.142, 2.293, 7.009], [5.58, 3.079, 2.947], [0.465, 8.504, 1.144], [6.201, 1.566, 5.145], [8.467, 10.276, 7.687], [5.001, 1.299, 0.868], [3.616, 9.237, 1.962], [8.54, 7.948, 6.086], [8.955, 4.513, 10.141]], "O": [[7.797, 8.494, 1.174], [8.248, 4.795, 7.696], [1.864, 7.462, 3.406], [2.222, 1.652, 5.407], [4.533, 3.221, 9.349], [0.594, 10.029, 3.275], [0.63, 9.846, 9.485], [5.046, 5.595, 7.807], [0.842, 8.231, 5.949], [2.264, 5.778, 6.941], [6.755, 6.081, 0.669], [6.515, 3.191, 7.006], [3.331, 7.021, 1.085], [5.86, 7.642, 6.312], [7.739, 3.939, 4.916], [9.507, 0.302, 1.443], [4.36, 7.591, 4.157], [5.305, 8.242, 0.53], [9.612, 7.758, 9.026], [1.665, 7.236, 9.524], [0.29, 0.195, 5.771], [0.189, 2.147, 3.863], [7.46, 0.06, 10.287], [5.122, 4.393, 5.249], [10.167, 5.864, 5.996], [0.446, 3.124, 1.141], [1.188, 3.933, 5.58], [4.23, 5.308, 2.872], [9.741, 6.963, 3.827], [5.049, 10.174, 6.77]], "Si": [[6.267, 2.026, 1.752], [1.925, 2.597, 1.606], [5.562, 1.355, 6.803], [2.597, 1.623, 6.979], [9.993, 7.375, 5.468], [6.763, 7.66, 0.143], [0.579, 10.134, 1.604], [5.567, 7.175, 7.896], [8.045, 3.569, 6.588], [7.773, 0.826, 8.904], [7.668, 4.795, 0.929], [0.41, 8.298, 9.886], [9.095, 0.674, 6.372], [1.551, 2.801, 4.524], [0.878, 5.01, 6.763], [3.079, 8.462, 3.504], [7.034, 0.346, 4.171], [3.96, 3.784, 2.546], [10.216, 0.622, 4.181], [3.604, 0.237, 0.995], [7.987, 10.143, 1.307], [1.74, 9.603, 5.922], [10.157, 4.583, 1.12], [4.891, 1.588, 9.607], [2.2, 6.168, 0.303], [6.129, 3.216, 4.585], [7.117, 7.852, 5.148]]}}, "notes_on_the_results": {"known_limit": "Over the 6 cells of amorphous Si₆₅Al₂₅B₁₀ oxynitride with 50% N, 4 of the 24 B atoms have only two neighbours. The learned potential's fast quench often leaves such atoms, so boron's coordination here, and the properties that depend on it, needn't be a real glass's."}, "run_times": ["melt and quench on the learned potential PET-MAD-S 1.6 (with VASP's single points, to correct its pressure), 6 runs (98 to 101 atoms): 4,175 to 7,965 s each on 4 vCPUs (AMD EPYC).", "r²SCAN+rVV10 relaxation in VASP, 6 runs (98 to 101 atoms): 170 to 438 s each on 16 vCPUs (AMD EPYC, Intel Xeon).", "r²SCAN response to a field in VASP, 4 runs (98 to 101 atoms): 603 to 1,260 s each on 16 vCPUs (AMD EPYC, Intel Xeon).", "r²SCAN+rVV10 force constants in VASP, 4 runs (98 to 101 atoms): 362 to 606 s each on 16 vCPUs (AMD EPYC, Intel Xeon).", "r²SCAN+rVV10 elastic constants in VASP, 6 runs (98 to 101 atoms): 465 to 1,484 s each on 16 vCPUs (AMD EPYC, Intel Xeon).", "HSE06 levels in VASP, 4 runs (98 to 101 atoms): 53 to 121 s each on 16 vCPUs (AMD EPYC).", "r²SCAN optical spectrum in VASP, 4 runs (98 to 101 atoms): 380 to 701 s each on 16 vCPUs (AMD EPYC, Intel Xeon)."]}